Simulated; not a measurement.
{"formula": "Cs3BiSb2O6", "space_group": "P-3m1", "property": "relaxed structure and formation energy", "method": {"name": "r²SCAN", "program": "dft", "known_error": "On oxides and halides in our tests, it missed measured formation enthalpies by 0.07 eV per atom and volumes by 1% on average. Its competing phases and elements may have used any of our builds. Put on one zero, their energies agreed within 0.13 meV per atom in nine of ten, but about one magnetic run in fifty ended in another state."}, "notes": ["A learned potential took the relaxation's first steps, and DFT finished it. No distortion of lower symmetry was looked for, except any that an order of spins or orbitals brings, so the crystal may be unstable against one.", "The values with spin–orbit coupling rest on a further run, with no atom moved. All the others leave it out. In our tests on four compounds of Pb, formation energies lay 0.12 eV per atom below measured enthalpies on average without the coupling, and 0.03 below with it.", "The hull is built from a list of measured and predicted phases of these elements, in the same method. Most of those were relaxed by a learned potential and then loosely by DFT, which in a few left the potential's cell as it was.", "Without spin–orbit coupling, which lowers free atoms of Tl, Pb, Bi and Po, the cohesive energy is too high.", "A label such as Cs1 counts that element's sites, in the structure's order.", "The formation energy is relative to bcc Cs, rhombohedral Bi, rhombohedral Sb and O₂ molecules.", "Our list of phases has no other structure of this formula, so none was compared.", "The gap in r²SCAN is typically 20 to 30% too narrow, by our tests.", "With spin–orbit coupling a gap in r²SCAN is usually too narrow, so it needn't be nearer the real one than the gap without."], "structure": {"cell": {"a": 6.339, "c": 7.925}, "sites": [["Cs", "1a", 0, 0, 0], ["Cs", "2d", "1/3", "2/3", 0.3316], ["Bi", "1b", 0, 0, 0.5], ["Sb", "2d", "1/3", "2/3", 0.7874], ["O", "6i", 0.1752, 0.8248, 0.6763]], "relaxed_in": "r²SCAN", "before_relaxation": {"source": "a guess, made by putting other elements into another crystal's structure, and relaxing or resizing it with learned potentials", "space_group": "P-3m1", "cell": {"a": 6.328, "c": 7.912}, "sites": [["Cs", "1a", 0, 0, 0], ["Cs", "2d", "1/3", "2/3", 0.3313], ["Bi", "1b", 0, 0, 0.5], ["Sb", "2d", "1/3", "2/3", 0.7906], ["O", "6i", 0.1751, 0.8249, 0.6769]]}}, "values": {"formation_energy_eV_per_atom": -1.567, "energy_above_hull_meV_per_atom": 11, "cohesive_energy_eV_per_atom": 3.77, "band_gap_eV": 1.8, "gap_is_direct": true, "least_direct_gap_eV": 1.8, "density_g_per_cm3": 5.7, "volume_Å3_per_atom": 22.98, "magnetic_order": "none", "formation_energy_with_spin_orbit_eV_per_atom": -1.519, "band_gap_with_spin_orbit_eV": 1.17, "least_direct_gap_with_spin_orbit_eV": 1.17, "dimensions_of_bonding": 3, "is_polar": false, "nearest_neighbours_Å": {"Sb–O": 1.95, "Bi–O": 2.38, "Cs–O": 3.17}, "neighbours": {"Cs1": "6 O at 3.21 Å", "Cs2": "9 O (6 at 3.17 and 3 at 3.24 Å)", "Bi": "6 O at 2.38 Å [BiO₆ octahedron]", "Sb": "3 O at 1.95 Å [SbO₃ trigonal pyramid]", "O": "1 Sb at 1.95 Å, 1 Bi at 2.38 Å (Sb–O–Bi 171°) and 4 Cs (2 at 3.17, 1 at 3.21 and 1 at 3.24 Å)"}, "shortest_distances_of_other_pairs_Å": {"Cs–Sb": 3.61, "Cs–Bi": 3.9}, "lowest_mixture_of_other_formulas": [{"formula": "CsSbO2", "space_group": "C2/c", "share_of_atoms": 0.5, "formation_energy_eV_per_atom": -1.635, "structure_is_from": "the Materials Project"}, {"formula": "Cs2Bi4O7", "space_group": "C2/c", "share_of_atoms": 0.271, "formation_energy_eV_per_atom": -1.412, "structure_is_from": "the Materials Project"}, {"formula": "Cs4Sb2O5", "space_group": "Pnma", "share_of_atoms": 0.229, "formation_energy_eV_per_atom": -1.652, "structure_is_by_analogy": true}], "energy_above_that_mixture_meV_per_atom": 11}, "notes_on_the_results": {"notes": ["Through its 6 O, Bi shares corners with 6 Sb. Through its 3 O, Sb shares corners with 3 Bi. That count leaves out Cs.", "The relaxed crystal is itself among the listed phases, one built by analogy with a form of Cs₃LaSb₂O₆.", "No moments survive from a start with parallel spins.", "The band gap is direct, at A."]}, "run_times": {"relaxation_and_ground_state": ["The learned potential PET-MAD, first guess at the structure, which DFT may not use (12 atoms): 18 s on 4 vCPUs (AMD EPYC).", "r²SCAN single point, 3 runs (12 atoms): from 4 s (18 k-points) to 13 s (36 k-points, spin-polarised) on 4 vCPUs (Intel Xeon), summing to 27 s.", "r²SCAN relaxation (12 atoms, 36 k-points, 5 steps): 8 s on 4 vCPUs (Intel Xeon).", "r²SCAN single point with band energies, 2 runs (12 atoms, 36 k-points): 12 s (bands at 51 k-points) and 17 s (bands at 22 k-points) on 4 vCPUs (Intel Xeon).", "r²SCAN+SOC single point with band energies (12 atoms, 18 k-points, bands at 7 k-points): 12 s on 4 vCPUs (Intel Xeon).", "r²SCAN+SOC single point with band energies (12 atoms, 18 k-points, with a search for the band edges over many further k-points): 14 s on 16 vCPUs (Intel Xeon).", "Together these used 10 vCPU-minutes."]}}